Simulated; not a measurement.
{"formula": "BiFeO4", "space_group": "I4_1/a", "property": "magnetic ordering temperature, exchange couplings and magnons", "method": {"name": "r²SCAN linear response, with a classical Monte Carlo", "program": "The DFT code and UppASD 6.0.2", "known_error": "On insulators it came within a fifth of the measured ordering temperature for 10 of 16 in our first test, but within a quarter for only 3 of 11 in a second, where it gave 0.5 to 5 times the measured one."}, "notes": ["The spins are turned slightly, with all the electrons free to relax, and the energy is mapped on E = −Σ J e·e over pairs of unit vectors, so a positive J favours parallel spins.", "The response is on a k-mesh of 600 points, with 132 empty bands and a smearing of 0.1 eV.", "The response leaves out the U with which the crystal was relaxed.", "The Curie–Weiss temperature is much rougher than an ordering temperature, and can have the wrong sign where couplings compete.", "The values leave out spin–orbit coupling.", "The remaining notes are on the crystal's structure and ground state.", "In our tests on oxides, the gap in r²SCAN with a U missed measured ones by 0.5 eV on average, and was about as often too wide as too narrow.", "r²SCAN+U can choose the wrong magnetic order, or give one to a crystal that really has none."], "caution": "Some of these results are doubtful; see the notes after them.", "values": {"neel_temperature_K": null}, "structure": {"origin_choice": 2, "cell": {"a": 5.026, "c": 10.91}, "sites": [["Bi", "4a", 0, 0.25, 0.125], ["Fe", "4b", 0, 0.25, 0.625], ["O", "16f", 0.2024, 0.014, 0.2911]], "relaxed_in": "r²SCAN+U (U = 2.5 eV on Fe)", "starting_structure": "a calculated one from the Alexandria database"}, "ground_state": {"method": "r²SCAN+U", "program": "dft", "energy_above_hull_meV_per_atom": 126, "magnetic_order": "antiferromagnetic"}, "notes_on_the_results": {"notes": ["Since this calculation closes the gap, none of the figures below is given as a value.", "In this calculation it is a metal, although the ground state has a gap, so what follows are a metal's couplings and may be far from the insulator's. Its spins are Fe 4.80 μB, with what they induce around them.", "The chief couplings in meV, each with the first atom's number of such neighbours and how their spins lie: Fe–Fe −12.9 (4 at 3.71 Å, opposed), −1.1 (4 at 5.03 Å, parallel), −11.1 (4 at 6.25 Å, opposed), +1.1 (4 at 6.25 Å, opposed), −0.6 (4 at 8.02 Å, opposed).", "All of one atom's couplings add up to: Fe +89.3 meV. In such a sum each counts as positive where it favours this order. The model fades them out between 7 and 14 Å, and each sum is of the faded ones, though the chief couplings are given whole. In the model, parallel spins lie 94 meV per spin above this order, with the structure held.", "In the model this order is stable against every small turn, so no spiral, canting or other order lies lower.", "In a classical Monte Carlo (UppASD) it orders at 273 K, against 345 K in mean field. The Curie–Weiss temperature is −379 K.", "Magnons, by UppASD's linear spin-wave theory without anisotropy: their band is 40 meV wide, and long waves travel at 18 km/s. The higher magnons would be broadened by the electrons' spin flips.", "The remaining notes are on the crystal's structure and ground state.", "Another structure of this formula, one built by analogy with a form of FeSbO₄, in space group Cmmm, lies 85 meV per atom below the crystal."]}, "run_times": {"this_property": ["r²SCAN single point (12 atoms, 128 k-points, spin-polarised, light settings): 30 s on 4 vCPUs (AMD EPYC).", "r²SCAN single point with exchange couplings (12 atoms, 600 k-points, spin-polarised): 10 min on 16 vCPUs (AMD EPYC).", "UppASD, classical Heisenberg Monte Carlo temperature scan with the model's ground state and spin waves (2 spins and 174 couplings per cell, supercells of some thousands of spins): 17 s on 16 vCPUs (Intel Xeon).", "Together these used 2.9 vCPU-hours."]}}